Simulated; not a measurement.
{"formula": "Y2RuGaC", "space_group": "P4/mmm", "property": "Bader charges", "method": {"name": "r²SCAN, with Bader's analysis of the density", "program": "our DFT code", "known_error": "In our tests on over 100 crystals, our DFT code's and VASP's mean charges of an element differed by 0.01 e in the median, and by about 0.3 e at most, in perchlorates, where our DFT code's match a calculation with all the electrons."}, "notes": ["A Bader charge is not an oxidation state: in a salt it's usually smaller, and in an alloy it also counts how the atoms share the space.", "Our own script averages the atoms' charges, and gives any maximum of the density on a bond between two like atoms of a non-metal or metalloid to those atoms.", "Electrons between the atoms, as in an electride, count as an atom's unless the density has a maximum there."], "structure": {"cell": {"a": 4.938, "c": 3.886}, "sites": [["Y", "2e", 0, 0.5, 0.5], ["Ru", "1a", 0, 0, 0], ["Ga", "1c", 0.5, 0.5, 0], ["C", "1b", 0, 0, 0.5]], "relaxed_in": "r²SCAN", "starting_structure": "a calculated one from the Alexandria database"}, "values": {"mean_charges_e": {"Y": 1.68, "Ru": -0.56, "Ga": -1.22, "C": -1.59}, "mean_basin_volumes_Å3": {"Y": 15.4, "Ru": 23.2, "Ga": 28.2, "C": 12.6}}, "ground_state": {"method": "r²SCAN", "program": "our DFT code", "energy_above_hull_meV_per_atom": 59, "magnetic_order": "none"}, "run_times": {"this_property": ["Our DFT code, r²SCAN single point with Bader charges (5 atoms, 882 k-points): 12 s on 4 vCPUs (AMD EPYC)."]}}